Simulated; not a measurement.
{"formula": "TlBiP2S7", "space_group": "P2_1/c", "property": "Bader charges", "method": {"name": "r²SCAN, with Bader's analysis of the density", "program": "our DFT code", "known_error": "In our tests on over 100 crystals, our DFT code's and VASP's mean charges of an element differed by 0.01 e in the median, and by about 0.3 e at most, in perchlorates, where our DFT code's match a calculation with all the electrons."}, "notes": ["Sites are numbered by element in the order of the structure's list, and are given only where an element's atoms differ by 0.05 e or more.", "A Bader charge is not an oxidation state: in a salt it's usually smaller, and in an alloy it also counts how the atoms share the space.", "Our own script averages the atoms' charges, and gives any maximum of the density on a bond between two like atoms of a non-metal or metalloid to those atoms.", "The values leave out spin–orbit coupling.", "The remaining notes are on the crystal's structure and ground state.", "Without spin–orbit coupling, the gap in r²SCAN of a compound of Pb, Bi or Po can be far wider than the real one, as it is in PbTe and Bi₂Te₃.", "With spin–orbit coupling a gap in r²SCAN is usually too narrow, so it needn't be nearer the real one than the gap without."], "caution": "The crystal's structure or ground state is in some doubt; see the notes after the results.", "values": {"mean_charges_e": {"Tl": 0.71, "Bi": 1.47, "P": 1.58, "S": -0.76}, "charges_of_unlike_sites_e": {"S1": -0.82, "S2": -0.77, "S3": -0.8, "S4": -0.58, "S5": -0.83, "S6": -0.77, "S7": -0.78}, "mean_basin_volumes_Å3": {"Tl": 32.2, "Bi": 21.4, "P": 10.3, "S": 28.8}}, "structure": {"cell": {"a": 9.602, "b": 12.521, "c": 9.184, "beta": 90.68}, "sites": [["Tl", "4e", 0.1166, 0.1868, 0.1168], ["Bi", "4e", 0.3433, 0.6374, 0.6304], ["P", "4e", 0.2226, 0.6054, 0.9836], ["P", "4e", 0.3208, 0.0356, 0.8011], ["S", "4e", 0.1169, 0.707, 0.1125], ["S", "4e", 0.126, 0.5558, 0.7969], ["S", "4e", 0.1707, 0.5308, 0.4278], ["S", "4e", 0.2464, 0.0475, 0.582], ["S", "4e", 0.3472, 0.1915, 0.848], ["S", "4e", 0.4069, 0.674, 0.9327], ["S", "4e", 0.4983, 0.5517, 0.3128]], "relaxed_in": "r²SCAN", "starting_structure": "a measured one from the Crystallography Open Database"}, "ground_state": {"method": "r²SCAN", "program": "our DFT code", "energy_above_hull_meV_per_atom": 0, "magnetic_order": "none"}, "notes_on_the_results": {"notes": ["The remaining notes are on the crystal's structure and ground state.", "The ground state's band edges weren't searched for again with spin–orbit coupling, so its gap with that may be too wide."]}, "run_times": {"this_property": ["Our DFT code, r²SCAN single point with Bader charges (44 atoms, 36 k-points): 31 s on 16 vCPUs (AMD EPYC)."]}}